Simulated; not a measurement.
{"formula": "Bi2CuInSe5", "space_group": "Cmc2_1", "property": "electric field gradients and quadrupole couplings", "method": {"name": "r²SCAN+rVV10", "program": "dft", "known_error": "In our tests on 74 crystals, 83 quadrupole couplings of various elements lay typically 10% from the measured ones, and within 25% four times in five, though small ones can be far off."}, "notes": ["The gradients are for atoms at rest. Vzz is the tensor's principal value of largest size. A coupling is the size of eQVzz/h, for the isotope's tabulated quadrupole moment Q (Stone, IAEA, INDC(NDS)-0833, 2021, and for Bi arXiv:2503.19488). A site's number counts its element's sites in the structure's order. The gradients are calculated with harder PAW data than usual, which can change the gradients at elements other than Bi by about a tenth.", "Spin–orbit coupling is left out, which can move the gradients at and beside Bi and In. In our tests it moved some heavy elements' by next to nothing, and Bi's in Bi₂Se₃ by over half.", "The remaining notes are on the crystal's structure and ground state.", "The ground state's band edges weren't searched for again with spin–orbit coupling, so its gap with that may be too wide. The ground state's two gaps alone don't show whether spin–orbit coupling has inverted the bands.", "r²SCAN+rVV10 puts Cu's and Ag's filled d levels too high, so such a compound's gap is typically 0.6 to 1.1 eV too narrow, and can close.", "With spin–orbit coupling a gap in r²SCAN+rVV10 is usually too narrow, unless the bands are inverted, so it needn't be nearer the real one than the gap without."], "caution": "Some of these results are doubtful; see the notes after them.", "structure": {"cell": {"a": 3.957, "b": 18.313, "c": 12.565}, "sites": [["Bi", "4a", 0, 0.0985, 0], ["Bi", "4a", 0, 0.106, 0.4041], ["Cu", "4a", 0, 0.4309, 0.1984], ["In", "4a", 0, 0.2224, 0.6492], ["Se", "4a", 0, 0.0398, 0.6006], ["Se", "4a", 0, 0.2843, 0.9881], ["Se", "4a", 0, 0.3111, 0.2813], ["Se", "4a", 0, 0.368, 0.6523], ["Se", "4a", 0, 0.4953, 0.3636]], "relaxed_in": "r²SCAN+rVV10", "starting_structure": "a calculated one from the Alexandria database"}, "values": {"sites": {"Bi1": {"Vzz_1e21_V_per_m2": -15.3, "asymmetry": 0.23, "Vzz_axis": "at 64° to its shortest bond (to Se)", "isotope": "209Bi", "quadrupole_coupling_size_MHz": 156, "highest_NQR_line_MHz": 25.9}, "Bi2": {"Vzz_1e21_V_per_m2": -24.8, "asymmetry": 0.43, "Vzz_axis": "towards a neighbouring Se", "isotope": "209Bi", "quadrupole_coupling_size_MHz": 253, "highest_NQR_line_MHz": 41.6}, "Cu": {"Vzz_1e21_V_per_m2": -1.64, "asymmetry": 0.95, "isotope": "63Cu", "quadrupole_coupling_size_MHz": 8.71, "highest_NQR_line_MHz": 4.97}, "In": {"Vzz_1e21_V_per_m2": 9.5, "asymmetry": 0.3, "isotope": "115In", "quadrupole_coupling_size_MHz": 177, "highest_NQR_line_MHz": 29.4}, "Se1": {"Vzz_1e21_V_per_m2": -24.3, "asymmetry": 0.3}, "Se2": {"Vzz_1e21_V_per_m2": -15.8, "asymmetry": 0.35}, "Se3": {"Vzz_1e21_V_per_m2": 11.2, "asymmetry": 0.73}, "Se4": {"Vzz_1e21_V_per_m2": -10.3, "asymmetry": 0.45}, "Se5": {"Vzz_1e21_V_per_m2": -12.8, "asymmetry": 0.42}}}, "ground_state": {"method": "r²SCAN+rVV10", "program": "dft", "energy_above_hull_meV_per_atom": 69, "magnetic_order": "none"}, "notes_on_the_results": {"notes": ["By Löwdin's projections, Bi1's p orbital along the axis of Vzz holds 0.81 electrons, and the two across it 0.76 each on average; Bi2's p orbital along the axis of Vzz holds 0.83 electrons, and the two across it 0.76 each on average. These counts move charge from anions to cations, so they compare only between sites with like neighbours, and to about 0.03 electron. In our tests an imbalance of under 0.2 electron followed the gradient poorly.", "Where the asymmetry is near 1, Vzz's sign and axis say little."]}, "run_times": {"this_property": ["r²SCAN+rVV10 single point with electric field gradients (18 atoms, 80 k-points, 800 eV cutoff): 85 s on 16 vCPUs (Intel Xeon).", "r²SCAN+rVV10 single point (18 atoms, 80 k-points): 43 s on 16 vCPUs (Intel Xeon).", "Together these used 34 vCPU-minutes."]}}